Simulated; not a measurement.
{"property": "adsorption energy", "adsorbate": "CF2", "adsorbate_name": "difluorocarbene", "adsorbate_formula": "CF2", "surface": "bare tetragonal SrTiO₃(001), SrO-ended", "series": ["Adsorption of CF2 on bare TiO₂ and SrTiO₃, changing the form and face"], "definition": "The energy of the slab with one adsorbate, less those of the relaxed clean slab and the free adsorbate, so that a negative one means binding. It has no zero-point, thermal or spin–orbit term.", "method": "Plane-wave PAW DFT, with a dipole correction and Gaussian smearing of 0.01 eV, extrapolated to none. r²SCAN+rVV10 relaxed the slabs at a cutoff of 570 eV with a shifted 2×2 mesh. rev-vdW-DF2, RPBE-D3, HSE06-D3 and ωB97M-V are self-consistent single points on those structures, at 510 eV (570 for ωB97M-V). D3 is the dftd3 library's, with zero damping for RPBE and Becke–Johnson damping for HSE06. The free adsorbate is in a box, at Γ. The DFT code's cutoffs are the middle of a smooth edge, and its single points have its search for lower electronic states. The slab's runs have no spin, and that with the adsorbate was tested for a magnetic state.", "slab": "The slab was cut from the bulk crystal, with 5 planes, of which the lowest 2 are held. Its back is bare and relaxed. Its cell has 24 Sr, 56 O and 16 Ti, and one adsorbate on one side, which is 0.83 per nm².", "search": "The learned potential PET-MAD with D3 proposed poses from 80 starts and 24 further moves, and a second search proposed other sites for a product. DFT took a few steps in 15 trials, and went on to relax 4. The search was for the whole molecule, and didn't look for its reactions, whose products may lie much lower. Starts were put in contact, so a barrier may lie between the gas and a structure here.", "known_errors": "Against 25 measured energies of small molecules on bare MgO, TiO₂ and ZnO, r²SCAN+rVV10 passed our check. It missed them by 0.12 eV on average (20% of their mean), always binding too strongly, and changes between like cases by 0.08 eV (23%). The other methods' errors in the energies were 9% in rev-vdW-DF2, 17% in RPBE-D3, 24% in HSE06-D3 and 19% in ωB97M-V. None of those adsorbates had F, so this case counts as unchecked. In 76 adsorptions of molecules on silicon and, less often, its oxide and nitride, mostly weak ones, the mean differences from our values corrected to CCSD(T) were 8% (0.05 eV) for r²SCAN+rVV10, 10% for rev-vdW-DF2, 12% for ωB97M-V, 15% for RPBE-D3 and 17% for HSE06-D3. In 70 random cases, two searches that were at least as thorough as this one differed by over 0.05 eV in five (by up to 1.2 eV, or about 50%), and in a sixth only one of them found a minimum with the molecule whole. So a lower structure is missed in a few per cent or more. In 25 cases, 1.3 to 2 times the area moved the energy by 0.02 eV on average (1%), and 0.19 at most. In 27 cases on nine crystalline faces, a slab half as thick again moved it by 0.01 eV on average (1%) and 0.08 at most, but on rutile TiO₂(110) the thickness moved it by up to 0.3 eV (12%).", "notes": ["This slab is the plain cut of the crystal's low-temperature form, and leaves out any reconstruction of the real face."], "doubts": ["Some of these results are doubtful; see the notes after them."], "adsorption_energy_eV": {"r²SCAN+rVV10": -3.04, "rev-vdW-DF2": -2.87, "RPBE-D3": -2.76, "HSE06-D3": -2.95, "ωB97M-V": -2.88}, "agreement": "The 5 functionals agree on the sign. They span 0.28 eV, or 9% of r²SCAN+rVV10's value.", "lower_product_from_another_start": {"about": "So in r²SCAN+rVV10 the whole adsorbate is at best metastable. The barrier to this wasn't calculated and may be high, and other products may lie lower.", "binding": "It is split into CO (with O from the slab, bonded to the surface's Sr), F (bonded to the surface's Sr and Ti) and F (bonded to the surface's Sr). Within the adsorbate 2 C–F bonds opened. Within the slab 1 Ti–O and 4 Sr–O bonds opened.", "energy_from_the_same_zero_eV": {"r²SCAN+rVV10": -4.96, "rev-vdW-DF2": -4.76, "RPBE-D3": -4.91, "HSE06-D3": -4.84, "ωB97M-V": -5.0}}, "in_r²SCAN+rVV10": {"geometry": {"about": "A bond here is a distance within 0.4 Å of the sum of two covalent radii, or 0.3 Å with H.", "binding": "Its C is bonded to 1 O and 2 Sr of the surface; 2 of its F are each bonded to 1 Sr of the surface.", "bonds_to_the_surface": {"adsorbate C (which had bonds to 2 F) to surface O (which had bonds to 4 Sr and 1 Ti)": {"ang": [1.31], "bond_index_ICOBI": [1.29]}, "adsorbate C (which had bonds to 2 F) to surface Sr (which had bonds to 8 O)": {"ang": [2.73, 3.09], "bond_index_ICOBI": [0.17, 0.04]}, "adsorbate F (which had bonds to 1 C) to surface Sr (which had bonds to 8 O)": {"ang": [2.6, 2.66], "bond_index_ICOBI": [0.08, 0.08]}}, "height_of_its_lowest_C_over_the_outermost_O_and_Sr_ang": 1.22, "its_most_changed_bonds_free_and_adsorbed_ang": {"C–F": [[1.305, 1.572], [1.305, 1.535]]}, "angles_free_and_adsorbed_deg": {"at its bonded C": [[104.5], [98.5]]}, "largest_move_in_the_slab_but_for_H_ang": {"O": 0.36}, "shortest_distance_to_its_periodic_images_ang": 8.66}, "parts_of_the_energy_eV": {"straining_the_slab": 0.86, "straining_the_adsorbate": 1.66, "joining_the_two_in_those_shapes": -5.56}, "rVV10's_term_within_the_whole_eV": -0.14, "bader_charges_e": {"net_on_the_adsorbate's_atoms": -0.3, "at_its_closest_bonds_before_and_after": {"surface O (which had bonds to 4 Sr and 1 Ti)": [-1.39, -1.39], "adsorbate F (which had bonds to 1 C)": [-0.69, -0.68], "adsorbate C (which had bonds to 2 F)": [1.37, 1.06], "surface Sr (which had bonds to 8 O)": [1.61, 1.6]}}, "dipole_of_the_free_adsorbate_debye": 0.68, "shift_of_the_vacuum_level_on_adsorption_eV": 1.17, "vibrations": {"about": "Harmonic and unscaled. The slab is fixed but for atoms bonded to the adsorbate (unless 6.5 or more times as heavy as their partner), so some modes are partly the slab's. The zero-point change is with all of it fixed. The adsorbed list has only modes with over 12% of their kinetic energy on the adsorbate. Modes against the surface are rough, and those under 100 cm⁻¹ aren't listed.", "free_per_cm": [1214, 1086, 669], "adsorbed_per_cm": [1263, 791, 599, 576, 400, 307, 248, 200, 153, 139], "change_of_zero_point_energy_on_adsorption_eV": 0.03}, "structure": {"about": "In Å, from the slab's nearest atom, with z along the outward normal.", "cell_ang": [[11.005, 0.0, 0.0], [0.0, 11.005, 0.0], [0.0, 0.0, 25.0]], "adsorbate": ["C -0.81 0.06 1.02", "F -0.20 1.24 1.86", "F -0.34 -1.11 1.90"], "nearest_atoms_of_the_slab": ["O 0.00 0.00 0.00", "Sr -0.29 2.84 -0.19", "Sr -0.29 -2.73 -0.21", "Sr -3.24 0.05 -0.22", "Ti -0.32 0.05 -2.20", "O -1.76 -1.22 -1.94", "O -1.58 1.49 -1.93", "Sr 2.53 0.07 -0.27", "O 2.48 2.83 -0.16", "O 2.47 -2.73 -0.16", "O 0.94 -1.41 -2.08", "O 1.13 1.31 -2.06", "O -3.18 2.88 -0.15", "O -3.18 -2.77 -0.15"]}}, "orbital_levels_from_the_vacuum_eV": {"about": "A thin slab's edges differ from a thick crystal's, and may be those of either face. An empty level within 1.2 eV of the vacuum is left out.", "r²SCAN+rVV10": {"clean_slab_over_the_whole_zone": {"highest_filled": -4.12, "lowest_empty": -1.72}, "free_adsorbate": {"highest_filled": -7.59, "lowest_empty": -3.33}, "clean_slab_on_the_mesh": {"highest_filled": -4.13, "lowest_empty": -1.39}, "with_the_adsorbate_on_the_mesh": {"highest_filled": -4.63, "lowest_empty": -2.54, "shares_of_those_on_the_adsorbate": [0.71, 0.0]}}, "HSE06": {"clean_slab_over_the_whole_zone": {"highest_filled": -4.76, "lowest_empty": -1.23}, "free_adsorbate": {"highest_filled": -8.5, "lowest_empty": -2.8}, "with_the_adsorbate_on_the_mesh": {"highest_filled": -5.31, "lowest_empty": -2.07, "shares_of_those_on_the_adsorbate": [0.71, 0.0]}}}, "notes_on_the_results": {"doubts": ["It counts as whole, but has 1 C–F bond stretched by over 18%, and so has gone part of the way to a reaction."]}, "runs_below": "They are those on the slab with its adsorbate, and any that ran out of memory. The references' had like inputs, and are left out with their warnings. The first steps were stopped after six on purpose, which the DFT code can call a failure.", "run_times": ["search for poses with the learned potential PET-MAD-S 1.6.0 and D3 (99 atoms): 929 s on 16 vCPUs (AMD EPYC).", "r²SCAN+rVV10 first steps from several poses in the DFT code, 4 runs (99 atoms): 508 to 870 s each on 8 vCPUs (AMD EPYC, Intel Xeon).", "r²SCAN+rVV10 relaxation, 4 runs (99 atoms): 220 to 632 s each on 8 vCPUs (AMD EPYC, Intel Xeon).", "relaxations with a learned potential, and not DFT (99 atoms): 52 s on one shared H100.", "r²SCAN+rVV10 forces at displaced structures, for vibrations, in the DFT code (99 atoms): 2,298 s on 8 vCPUs (Intel Xeon).", "r²SCAN+rVV10 single point, 2 runs (99 atoms): 508 to 639 s each on 16 vCPUs (Intel Xeon).", "rev-vdW-DF2 and RPBE single points, 2 runs (99 atoms): 146 to 281 s each on 8 vCPUs (Intel Xeon).", "run in the DFT code that needed more memory, 4 runs: 526 to 1,880 s each on 8 vCPUs (AMD EPYC, Intel Xeon).", "HSE06 single point, 2 runs (99 atoms): 1,300 to 1,574 s each on 16 vCPUs (Intel Xeon).", "ωB97M-V single point (99 atoms): 2,542 s on 16 vCPUs (AMD EPYC).", "run in the DFT code that needed more memory: 4,303 s on 16 vCPUs (Intel Xeon).", "ωB97M-V single point (99 atoms): 2,758 s on 32 vCPUs (Intel Xeon)."]}